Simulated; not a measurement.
{"formula": "Y8Sn5Bi", "space_group": "I-4", "property": "magnetic ground state among collinear orders", "method": {"name": "r²SCAN", "program": "dft", "known_error": "On metals with no moment on V to Ni or in an f shell in our tests, it told rightly whether a magnet has a net moment or is an antiferromagnet in 4 of 7, gave moments to 7 of 18 that have no magnetic order, and made weak magnets' moments several times too large. Its competing phases and elements may have used any of our builds. Put on one zero, their energies agreed within 0.13 meV per atom in nine of ten, but about one magnetic run in fifty ended in another state."}, "notes": ["The moments are spins alone, and a site's is that within a sphere whose radius is about 0.4 of its atom's shortest bond.", "A label such as Y1 counts that element's sites, in the structure's order.", "The values with spin–orbit coupling rest on a further run, with no atom moved and the spins started along c. All the others leave it out.", "The polarisation is averaged over about 0.1 eV."], "caution": "Some of these results are doubtful; see the notes after them.", "structure": {"cell": {"a": 9.317, "c": 9.304}, "sites": [["Y", "8g", 0.0713, 0.1752, 0.3047], ["Y", "8g", 0.0713, 0.3186, 0.9413], ["Sn", "2a", 0, 0, 0], ["Sn", "8g", 0.1267, 0.2501, 0.623], ["Bi", "2c", 0, 0.5, 0.25]], "relaxed_in": "r²SCAN", "starting_structure": "a calculated one from the Alexandria database"}, "values": {"magnetic_order": "ferromagnetic", "kind_of_order_is_decided_in_this_method": false, "net_moment_μB_per_formula_unit": 0.89, "magnetisation_T": 0.026, "site_moments_μB": {"Y1": 0.07, "Y2": 0.05}, "spin_polarisation_at_fermi_level_percent": 69, "with_spin_orbit": {"net_spin_moment_μB_per_formula_unit": 0.92}, "without_it_on_the_same_k_points": {"net_spin_moment_μB_per_formula_unit": 0.93}, "list_of_orders": [{"order": "parallel spins", "energy_meV_per_magnetic_atom": 0}, {"order": "no moments", "energy_meV_per_magnetic_atom": 1.8}]}, "ground_state": {"method": "r²SCAN", "program": "dft", "energy_above_hull_meV_per_atom": 22}, "notes_on_the_results": {"notes": ["By their coarse meshes of k-points, the list's energies can be several meV off.", "The magnetic order is undecided, since no order with opposed spins was tried. The values are for parallel spins. DFT often gives a metal weak moments that the real one lacks, so this one's may not be real.", "This is the lowest state found from two collinear starts. The list's distances and energies, per Y, are from rougher runs with fewer k-points, on the structure relaxed from parallel spins. With the full k-points, and relaxed only where that promised a gain, the best other state lies 1.6 meV per Y higher."]}}